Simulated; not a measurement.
{"formula": "Pb(OH)Br", "space_group": "Pnma", "property": "orbital make-up of the electronic states", "method": {"name": "r²SCAN, with Löwdin's projections of the states", "program": "our DFT code", "known_error": "In our tests on 61 crystals, our DFT code and VASP agreed within 0.05 eV on a centre and 1 point on a share nine times in ten, but another choice of orbitals often changes a share by 10 to 60% of itself, and typically moves a centre by 0.1 eV, or by 0.3 for an early metal's d and 0.7 for a metal's p."}, "notes": ["Our DFT code projects the states on free atoms' orbitals, made orthogonal by Löwdin's method, and our own script averages over energy, so counts and shares are approximate.", "A shell's centre is the mean energy of the middle 80% of its filled states, over all its element's atoms, and its marks are the means around their 10% and 90% points. Its count includes its share of the bonds, so a formally empty shell has one too.", "What a shell has below the lowest energy that is counted, as in the 2s bands of N, O and F, is left out, so its count can be short.", "Energies are from the valence-band top, and states are counted down to −12 eV, or −17 for Pb 6s. A shell may have gaps between its marks, so its centre is a mean and needn't be a level. Weight in a distant band can pull a mark far out, and the centre too.", "The shares of the highest filled and the lowest empty state are means over any states that are degenerate with them. Those within 0.3 eV can differ, since a flatter band nearby can outweigh that state.", "The rest of the states lies in shells that aren't named, such as most elements' outer s, or in no orbital, as between the atoms.", "These states are calculated without spin–orbit coupling, which would split Br 4p and Pb 6p.", "The remaining notes are on the crystal's structure and ground state.", "The gap in r²SCAN is typically 20 to 30% too narrow, by our tests.", "With spin–orbit coupling a gap in r²SCAN is usually too narrow, so it needn't be nearer the real one than the gap without."], "values": {"filled_shells": {"Pb 6s": {"electrons_per_atom": 1.9, "centre_eV": -5.73, "lower_mark_eV": -7.5, "upper_mark_eV": -0.5}, "Pb 6p": {"electrons_per_atom": 1.0, "centre_eV": -2.5, "lower_mark_eV": -4.8, "upper_mark_eV": -1.1}, "O 2p": {"electrons_per_atom": 4.9, "centre_eV": -3.37, "lower_mark_eV": -6.9, "upper_mark_eV": -0.9}, "H 1s": {"electrons_per_atom": 0.3, "centre_eV": -5.72, "lower_mark_eV": -7.4, "upper_mark_eV": -4.4}, "Br 4p": {"electrons_per_atom": 5.5, "centre_eV": -1.19, "lower_mark_eV": -2.6, "upper_mark_eV": -0.4}}, "shares_within_0.3_eV_of_the_valence_band_top_percent": {"Br 4p": 52, "O 2p": 25, "Pb 6s": 20, "Pb 6p": 2, "the rest": 1}, "shares_within_0.3_eV_of_the_conduction_band_bottom_percent": {"Pb 6p": 76, "Br 4p": 5, "O 2p": 3, "H 1s": 2, "Pb 6s": 1, "the rest": 12}, "shares_of_the_highest_filled_state_percent": {"Br 4p": 43, "O 2p": 32, "Pb 6s": 23, "Pb 6p": 1, "the rest": 1}, "shares_of_the_lowest_empty_state_percent": {"Pb 6p": 77, "Br 4p": 4, "O 2p": 2, "H 1s": 2, "the rest": 14}}, "structure": {"cell": {"a": 7.447, "b": 4.11, "c": 10.078}, "sites": [["Pb", "4c", 0.1954, 0.25, 0.0822], ["O", "4c", 0.3794, 0.25, 0.4612], ["H", "4c", 0.3018, 0.25, 0.3842], ["Br", "4c", 0.4418, 0.25, 0.8187]], "relaxed_in": "r²SCAN", "starting_structure": "a calculated one from the Materials Project"}, "ground_state": {"method": "r²SCAN", "program": "our DFT code", "energy_above_hull_meV_per_atom": 0, "magnetic_order": "none"}, "run_times": {"this_property": ["Our DFT code, r²SCAN single point with density of states (16 atoms, 72 k-points, 672-point k-mesh for the density of states): 21 s on 16 vCPUs (AMD EPYC)."]}}